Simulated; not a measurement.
{"formula": "PdCrS2", "space_group": "P6_3/mmc", "property": "altermagnetism and spin splitting", "method": {"name": "r²SCAN", "program": "dft", "known_error": "Its classing of a given order agreed with a second analysis for all 137 antiferromagnets in our tests, so it is as sure as the calculated order and structure."}, "notes": ["The remaining notes are on the crystal's structure and ground state.", "Without a U, r²SCAN can turn an insulating sulfide or selenide with moments into a metal, as r²SCAN did GaV₄S₈ in our tests, though most such metals had no gap in HSE06 either.", "r²SCAN can give a metal moments that are too large, or that the real one lacks, and can choose the wrong order."], "caution": "The crystal's structure or ground state is in some doubt; see the notes after the results.", "structure": {"cell": {"a": 3.189, "c": 14.827}, "sites": [["Pd", "2a", 0, 0, 0], ["Cr", "2c", "1/3", "2/3", 0.25], ["S", "4e", 0, 0, 0.1536]], "relaxed_in": "r²SCAN", "starting_structure": "a calculated one from the Alexandria database"}, "values": {"is_altermagnet": false, "largest_spin_moment_within_a_sphere_μB": 2.05}, "ground_state": {"method": "r²SCAN", "program": "dft", "energy_above_hull_meV_per_atom": 216, "magnetic_order": "antiferromagnetic"}, "notes_on_the_results": {"notes": ["In the calculated order, spins are opposed in 2/3 of the Cr–Cr pairs at 3.19 Å. The real crystal's pattern can be another.", "It isn't an altermagnet, since a translation takes one spin's atoms to the other's, which makes the two spins' bands the same at every k-point. None of the orders that were searched is one.", "The remaining notes are on the crystal's structure and ground state.", "In its magnetic order, a distortion strains the crystal by up to 0.9% and shifts atoms by up to 0.03 Å, which is averaged out in the structure that is given."]}}